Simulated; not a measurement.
{"formula": "Cs2CdNiF6", "space_group": "Fm-3m", "property": "refractive index and optical absorption", "method": {"name": "r²SCAN+U by independent particles, moved to HSE06's gap, without excitons, local fields, phonons or spin–orbit coupling", "program": "dft", "known_error": "We have no test on magnets, and in our tests on 54 other crystals with direct gaps over 1.2 eV, it missed the refractive index measured below the gap by 3% on average."}, "notes": ["In a magnet one shift for all transitions is crude, and those within an ion's own shell, which colour many such crystals, are missing. Its magnetic order, with its orbitals, has less symmetry than the given structure, and so adds to any difference between polarisations. Domains, or warmth, would average that part out.", "The onsets share the error of HSE06's gap. In our tests on 44 magnetic insulators of 3d metals, HSE06 missed the measured gap, mostly an edge of absorption, by 0.7 eV on average, and was usually too wide.", "The remaining notes are on the crystal's structure and ground state.", "In our tests on five chlorides and bromides, the gap in r²SCAN with a U was up to 1.5 eV too narrow. We have tested no fluoride, whose gap may be several eV too narrow.", "r²SCAN+U can choose the wrong magnetic order, or give one to a crystal that really has none."], "structure": {"cell": {"a": 8.641}, "sites": [["Cs", "8c", 0.25, 0.25, 0.25], ["Cd", "4a", 0, 0, 0], ["Ni", "4b", 0.5, 0.5, 0.5], ["F", "24e", 0.2624, 0, 0]], "relaxed_in": "r²SCAN+U (U = 2.4 eV on Ni)", "starting_structure": "a calculated one from the Alexandria database"}, "values": {"refractive_index_at_long_wavelengths": 1.6, "electronic_permittivity": 2.56, "refractive_index_at_589_nm": 1.61, "abbe_number": 69, "onset_of_direct_absorption_at_1_per_μm_eV": 6.17, "onset_above_band_gap_eV": 0.54, "onset_of_direct_absorption_at_10_per_μm_eV": 6.95, "direct_absorption_at_589_nm_per_μm": 0, "efficiency_of_an_ideal_solar_cell_0.5_μm_thick_by_direct_absorption_percent": 0.0}, "ground_state": {"method": "r²SCAN+U", "program": "dft", "energy_above_hull_meV_per_atom": 17, "magnetic_order": "antiferromagnetic"}, "notes_on_the_results": {"notes": ["Every transition is moved up by 1.17 eV, which makes the least direct gap 5.63 eV, as in HSE06. That is also its band gap.", "The transition across r²SCAN+U's least direct gap is forbidden or nearly so: its Kane energy 2|p|²/m is under 0.01 eV. The first transition at that point whose mean Kane energy is 1 eV or more lies 1.29 eV higher.", "Direct absorption that is under 1 per μm, but can still matter in a thick piece, begins at the least direct gap of 5.63 eV.", "Some polarisation reaches 1 per μm at 6.12 eV, and at 6.29 eV all of them do, a spread of 0.17 eV.", "Up to 13 eV, the mean ε₂, smoothed by 0.1 eV, has peaks of 1.3 at 7.9 eV, 1.3 at 9.1 eV, 2.3 at 10.8 eV and 2.4 at 12.1 eV."]}, "run_times": {"this_property": ["HSE06 single point with band energies (20 atoms, 3×3×3 k-mesh, bands at 6 k-points, spin-polarised): 1.8 min on 16 vCPUs (Intel Xeon).", "r²SCAN+U single point with independent-particle optics (20 atoms, 108 k-points, 175 bands, k·p interpolation between the k-points, spin-polarised): 2.8 min on 4 vCPUs (Intel Xeon).", "r²SCAN+U single point with independent-particle optics (20 atoms, 108 k-points, 1 k-point for the optics, 47 empty bands, spin-polarised): 32 s on 16 vCPUs (Intel Xeon).", "Together these used 48 vCPU-minutes."]}}